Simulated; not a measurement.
{"material": "amorphous Zn₆₄In₁₈Sn₁₈ oxide", "nominal_atomic_percent": {"In": 7.93, "O": 55.95, "Sn": 7.93, "Zn": 28.19}, "how_its_cells_were_made": "The learned potential PET-MAD-S 1.6 cooled 6 melts of about 101 atoms (starting temperature 2500 to 3600 K) at 55 to 80 K/ps, with its pressure corrected to DFT's, to 45% of their starting temperature, and then to 300 K in a few ps. VASP, in r²SCAN+rVV10 without spin, then relaxed each glass's atoms and volume at 0 K. Springs kept the hot anions from pairing. So fast a quench leaves more disorder than a real glass has, and the composition may really crystallise or unmix.", "cell": "Number 5 of 6. One cell's values scatter about the glass's.", "atoms_in_the_cell": {"In": 8, "O": 57, "Sn": 8, "Zn": 29}, "structure": {"method": "A learned potential's quench, last relaxed in r²SCAN+rVV10 by our DFT code.", "cubic_cell_side_angstrom": 10.787, "positions_angstrom": {"In": [[0.22, 5.15, 6.94], [0.42, 8.03, 4.62], [8.92, 10.16, 4.52], [1.49, 1.17, 0.73], [7.29, 2.11, 4.59], [6.68, 9.99, 2.33], [7.29, 3.41, 7.84], [8.66, 8.01, 7.37]], "O": [[2.17, 10.23, 1.94], [8.02, 0.74, 3.08], [6.44, 1.85, 8.79], [5.19, 8.07, 2.92], [3.09, 2.54, 1.27], [0.58, 1.63, 5.04], [1.12, 4.56, 3.19], [7.28, 7.36, 9.6], [7.21, 5.64, 1.54], [9.03, 6.04, 6.73], [3.61, 2.98, 9.06], [1.96, 8.18, 10.47], [1.22, 3.18, 7.17], [8.67, 1.11, 5.82], [4.78, 5.47, 0.4], [10.23, 10.76, 0.27], [9.79, 8.84, 5.86], [6.54, 7.9, 6.83], [0.13, 0.77, 8.06], [3.94, 3.86, 6.22], [5.83, 1.12, 6.03], [5.16, 10.11, 8.57], [3.05, 1.07, 7.15], [9.66, 6.41, 3.8], [10.04, 3.89, 5.53], [8.51, 3.64, 3.47], [4.35, 6.51, 5.61], [4.56, 9.47, 5.78], [3.04, 1.46, 4.11], [8.22, 8.73, 2.58], [8.48, 2.49, 0.53], [3.99, 5.17, 3.24], [10.19, 7.47, 1.14], [4.91, 0.09, 2.75], [1.84, 9.61, 4.95], [2.07, 5.54, 0.67], [1.61, 7.37, 2.99], [7.09, 10.42, 0.35], [10.58, 9.81, 3.27], [9.94, 8.37, 9.01], [9.3, 3.18, 8.08], [7.94, 9.92, 8.09], [0.82, 2.8, 10.15], [2.48, 8.68, 7.87], [6.67, 6.1, 4.35], [1.17, 5.96, 8.55], [7.01, 3.98, 5.86], [0.34, 1.67, 2.42], [5.86, 2.72, 1.0], [9.72, 5.11, 10.47], [1.46, 6.46, 5.75], [3.97, 6.41, 8.59], [5.62, 3.02, 3.76], [6.95, 9.54, 4.9], [4.51, 8.49, 0.14], [2.5, 0.44, 9.87], [6.16, 4.88, 8.7]], "Sn": [[3.4, 6.78, 10.53], [1.84, 1.87, 8.63], [5.64, 7.91, 4.91], [8.51, 5.18, 4.92], [10.23, 2.05, 6.64], [1.37, 0.3, 3.71], [6.32, 10.13, 6.88], [5.17, 4.65, 4.87]], "Zn": [[6.66, 5.67, 10.47], [3.93, 9.35, 1.89], [4.17, 4.5, 8.04], [1.27, 8.5, 1.45], [3.41, 9.56, 9.46], [4.53, 0.36, 4.7], [0.84, 4.88, 10.13], [4.73, 1.4, 8.12], [5.4, 6.21, 2.21], [9.71, 10.39, 9.15], [6.87, 1.47, 10.64], [2.61, 4.19, 2.04], [9.63, 9.38, 1.44], [2.73, 10.02, 6.56], [5.9, 6.77, 8.19], [6.48, 9.19, 9.83], [10.66, 3.18, 3.71], [9.34, 1.22, 1.66], [9.29, 6.93, 10.21], [4.57, 2.01, 2.43], [8.47, 6.86, 2.3], [9.62, 3.21, 10.01], [2.44, 5.96, 4.12], [4.39, 3.41, 10.78], [2.59, 2.48, 5.72], [0.32, 6.01, 2.16], [7.44, 3.67, 1.79], [2.94, 7.03, 6.95], [0.97, 7.93, 8.8]]}}, "density": {"method": "The volume that VASP's r²SCAN+rVV10 gave after the learned potential's quench.", "known_error": "It was 4% from the measured density (root mean square) in 45 oxide glasses and dense films.", "g_per_cm3": 6.19}, "thermal_conductivity": {"method": "Calculated by the harmonic theory of Allen and Feldman, in r²SCAN+rVV10 without spin, by our plane-wave PAW DFT code. That relaxed the cell's atoms again at its volume, to 0.003 eV/Å, and found its force constants by perturbation theory, at 500 eV and Γ. They were interpolated to 4×4×4 wavevectors, with the long-ranged forces of the Born charges. A mode's diffusivity sums its couplings to the others by the heat flux, and we gave that sum's delta function a Gaussian's standard deviation of 0.93 meV, which is four spacings of the lower half of the modes. The modes have Bose–Einstein statistics, and the structure is frozen at every temperature. Anharmonicity, the long free paths of sound waves, any electrons' heat and a film's interfaces are left out.", "known_error": "It usually reads low, and it failed its check on films. For about 55 bulk oxide glasses at room temperature, it gave a median 0.8 of the measured value, and 0.65 to 1.1 for eight in ten. About a quarter of those were measured as diffusivities, which we multiplied by our own heat capacities. For 19 oxide and nitride films the median was 0.8 too, but that range was 0.5 to 1.6, and it predicted the changes between one laboratory's films no better than assuming none. In–Zn and In–Ga–Zn oxides read 0.45 to 0.75, and no oxide of Hf or Zr could be checked. Other temperatures are nearly unchecked, and the cold values can be much lower still, as Si₃N₄'s was at 100 K.", "at_300_k_w_per_m_k": 0.807, "along_x_y_and_z_at_300_k_w_per_m_k": [0.789, 0.791, 0.84], "by_temperature_w_per_m_k": {"100 K": 0.474, "150 K": 0.61, "200 K": 0.702, "250 K": 0.764, "300 K": 0.807, "400 K": 0.857, "500 K": 0.885, "600 K": 0.901}}, "dielectric_response": {"method": "Perturbation theory in r²SCAN+rVV10 by our DFT code, on a shifted 2×2×2 mesh, with the ions' part from the harmonic modes at Γ. One soft mode can dominate that part in a cell.", "known_error": "These weren't themselves checked against measurements. In 356 oxide cells both constants were a median 2% above those of a method in VASP, whose static constant erred by about 25% against measured oxides. That one was 1.6 to 1.8 times too high for five of nine films with much La or Zr, and only 0.4 to 0.6 of the four highest measured constants, those of Nb₂O₅, SrTa₂O₆, LaLuO₃ and a bismuth borate.", "electronic_dielectric_constant": 4.36, "static_dielectric_constant": 18.8, "mean_born_charges_e": {"In": 3.2, "O": -2.1, "Sn": 3.95, "Zn": 2.16}}, "run_times": ["r²SCAN+rVV10 relaxation, perturbation theory with a field and Allen–Feldman sums in our DFT code (102 atoms): 658 s on 16 vCPUs (AMD EPYC)."]}